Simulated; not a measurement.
{"formula": "SiC", "crystal": "4H-SiC", "space_group": "P6_3mc", "property": "how much a point defect lowers the lattice thermal conductivity", "of": {"defect": "Ga on Si's site", "site": "2b (0.3333, 0.6667, 0.25)", "charge": -1, "unpaired_electrons": 0, "guest's_distance_from_that_site_in_r²SCAN_Å": 0.0, "masses_amu": {"Ga": 69.7, "Si": 28.1}, "1e20_per_cm3_as_percent_of_the_atoms": 0.1}, "series": ["Defects on Si's site in 4H-SiC, at a charge of −1, as scatterers of heat", "Ga on Si's site in 4H-SiC, at each charge, as a scatterer of heat", "Ga on Si's site in different crystals, at a charge of −1, as a scatterer of heat"], "method": {"programs": "VASP 6.6.1 for the forces, phono3py 4.13 for three-phonon scattering and the Boltzmann equation, FourPhonon 1.3 for four-phonon scattering, and our own scripts for the sum over the three lowest branches, isotope scattering (by Tamura's formula), relaxations, force constants and T-matrix", "steps": ["The defect's spin and starting structure were taken from a separate search of ours in VASP, among several structures. By that search's energies in r²SCAN, set against HSE06's band edges, this is its stable charge for Fermi levels from 0.37 to 3.14 eV above the valence-band top, in a gap of 3.14 eV.", "It was relaxed in r²SCAN in supercells of 72 and 256 sites, and from r²SCAN's structure in HSE06 and in PBEsol in 72, each at that method's own lattice constants, in a uniform background charge. Since one k-point can distort a defect in the small supercell, r²SCAN relaxed it there with 3 symmetric ones, and the force that one alone then leaves was taken out of the other two methods' relaxations. Its distances and stretching constants are given for the large supercell in r²SCAN, and for the small one in the other two.", "In each of those, force constants were calculated for the guest and its first neighbours, and for any far-moved or spin-bearing atoms and their neighbours, by moves of ±0.02 Å, with symmetry used for equivalent atoms. In r²SCAN's small supercell that was done for the nearest 17 atoms, out to about the second neighbours, and every method takes the outer ones' part from there. HSE06 and PBEsol take the change from the small supercell to the large one from r²SCAN. Further out, to about 8 Å, the change in the force constants comes from the defect's strain and the pure crystal's third-order constants.", "Each phonon's rate of scattering is the T-matrix's, which holds to all orders for one defect in an endless crystal (after Mingo and others, 2010). It's averaged over the defect's orientations, multiplied by the concentration, and added to the phonon's other rates. A rate that is given for a frequency is a weighted mean over the phonons within about 12% of it, each scaled to it as the fourth power (or within about 20% and as the square, for the pure crystal's). So near a sharp resonance it can be far from the rate at that very frequency. Mass and bonds interfere, so their separate parts don't add up to the whole. A resonance here is a frequency at which one scattering channel's phase shift rises through an odd multiple of π/2, where that channel scatters as strongly as it can. It may be sharp or very broad, and is counted only if the shift goes on by at least 0.1π before it falls back. The shifts are found with the crystal's spectrum smoothed over about 0.2% of its highest frequency, so a resonance that needs a sharper feature of that spectrum, such as a flat band's edge, isn't counted. In 200 tests on coarser grids of frequencies and wavevectors, 96% gave the same result within 3%. In the others the lowest resonance moved by up to 60%, or was found on only one grid.", "The pure crystal was relaxed in each method, at 0 K and with no thermal expansion. HSE06's was relaxed in r²SCAN with the hybrid's change in the forces and stress added, as found in a supercell of 72 atoms.", "Its harmonic force constants come from moving each atom by ±0.02 Å, in r²SCAN in a supercell of 256 atoms. HSE06's and PBEsol's are those, plus the method's own difference from r²SCAN in 72 atoms. Each supercell has one k-point, away from Γ, and a cutoff of 420 eV. The dipoles' long-range part has VASP's Born charges in PBEsol, and the electronic permittivity in r²SCAN from our DFT code. It's multiplied by 1.02 in HSE06 and 0.92 in PBEsol, as fitted to their distant force constants.", "Its third- and fourth-order constants were fitted to the forces in small, randomly shaken supercells, in r²SCAN and in PBEsol. HSE06 has no fit of its own. It takes r²SCAN's, with the third order multiplied by 1.03, the ratio of the two methods' cubic forces in one shaken supercell.", "The conductivity is the lattice's alone, with three-phonon, four-phonon and natural isotope scattering, and is a mean over directions unless one is named. Relaxation times were summed over a mesh of 3,703 wavevectors, except in the three lowest branches, which our own script summed over 6,000 distinct ones that crowd towards Γ. There the three- and four-phonon rates are interpolated, with the three-phonon ones near Γ calculated on meshes two and four times as fine. For longer waves than were calculated, both are taken to fall as the square of the frequency. What the full solution of the Boltzmann equation adds to the relaxation times' result was taken from a mesh of 1,125 wavevectors, and the tunnelling between branches was added."], "known_error": "This method missed our pass mark against measurements at 300 K. For 11 impurities that give few free carriers, r²SCAN's added thermal resistivity is typically off by a factor of 1.6, either way, where the mark was 1.5. The worst three are off by 2.5 to 3, and the conductivity itself typically by 22%. Of 21 pairs of their samples that differ clearly, 15 are in the right order. A twelfth impurity gave no result. It's much worse for dopants that give free carriers. For five in Si, 3C-SiC and GaN, the measured added resistivity is typically four times r²SCAN's, and can be far more, probably because the carriers' own scattering is left out. So these values aren't those of a crystal with that many free carriers. The change in the force constants is cut off beyond the nearest atoms, in every method alike. Against r²SCAN's own forces for a frozen sound wave, on ten dopants, that put the bonds' part of the scattering off by about 10% in the middle of the acoustic band, and by a typical factor of 1.5 (2.7 at worst) at the lowest frequencies tested, either way. Against published calculations of 12 defects, r²SCAN's added resistivity is within 40% for nine. For three shallow dopants it's about two to four times smaller than theirs, which we haven't explained."}, "results": {"r²SCAN": {"mean_conductivity_at_300_K_without_free_carriers_W_per_m_K": {"pure": 412, "1e17 per cm³": 411, "1e18 per cm³": 400, "1e19 per cm³": 339, "1e20 per cm³": 202, "1e21 per cm³": 85.4}, "defects_per_cm3_that_lower_it_by": {"a tenth": 4.4e+18, "half": 9.4e+19}, "with_1e20_defects_per_cm3": {"fall_at_300_K_percent": 51, "added_thermal_resistivity_at_300_K_m_K_per_kW": 2.5, "conductivity_at_300_K_with_part_of_the_scattering_W_per_m_K": {"the change of mass alone": 223, "the change of the bonds alone": 352}, "other_conductivities_W_per_m_K": {"across c, at 300 K": {"pure": 438, "with_defects": 207}, "along c, at 300 K": {"pure": 361, "with_defects": 192}, "at 200 K": {"pure": 898, "with_defects": 352}, "at 400 K": {"pure": 260, "with_defects": 145}, "at 600 K": {"pure": 150, "with_defects": 97.3}, "with boundaries that limit free paths to 20 nm, at 300 K": {"pure": 32.1, "with_defects": 25.8}, "with boundaries that limit free paths to 100 nm, at 300 K": {"pure": 93.8, "with_defects": 56.1}, "with boundaries that limit free paths to 1000 nm, at 300 K": {"pure": 233, "with_defects": 102}}, "below_which_half_of_the_heat_is_carried_by_relaxation_times_at_300_K": {"frequency_THz": {"pure": 5.1}, "free_path_nm": {"pure": 700}}, "mean_scattering_rates_of_phonons_at_300_K_per_ns": {"2 THz": {"by_the_defects": 0.21, "by_their_mass_alone": 0.18, "by_their_bonds_alone": 0.0094, "in_the_pure_crystal": 1.9}, "3 THz": {"by_the_defects": 1.6, "by_their_mass_alone": 1.1, "by_their_bonds_alone": 0.05, "in_the_pure_crystal": 6.6}, "4 THz": {"by_the_defects": 9.5, "by_their_mass_alone": 4.8, "by_their_bonds_alone": 0.19, "in_the_pure_crystal": 6.6}, "6 THz": {"by_the_defects": 310, "by_their_mass_alone": 83, "by_their_bonds_alone": 2.1, "in_the_pure_crystal": 22}, "8 THz": {"by_the_defects": 85, "by_their_mass_alone": 130, "by_their_bonds_alone": 24, "in_the_pure_crystal": 30}, "12 THz": {"by_the_defects": 69, "by_their_mass_alone": 55, "by_their_bonds_alone": 31, "in_the_pure_crystal": 100}}}, "lowest_resonance": {"frequency_THz": 6.1}, "the_guest's_neighbours": [{"to": "3 C", "distance_Å": 1.99, "stretching_constant_eV_per_Å2": 8.5}, {"to": "1 C", "distance_Å": 2.0, "stretching_constant_eV_per_Å2": 7.9}], "Si's_neighbours_in_the_pure_crystal": [{"to": "4 C", "distance_Å": 1.89, "stretching_constant_eV_per_Å2": 10.0}], "principal_stiffnesses_against_moving_that_atom_alone_eV_per_Å2": {"Ga": [18.5, 19.3, 19.3], "Si in the pure crystal": [25.7, 26.5, 26.5]}}, "HSE06": {"mean_conductivity_at_300_K_without_free_carriers_W_per_m_K": {"pure": 454, "1e17 per cm³": 452, "1e18 per cm³": 439, "1e19 per cm³": 365, "1e20 per cm³": 214, "1e21 per cm³": 88.9}, "defects_per_cm3_that_lower_it_by": {"a tenth": 3.8e+18, "half": 8.3e+19}, "with_1e20_defects_per_cm3": {"fall_at_300_K_percent": 53, "added_thermal_resistivity_at_300_K_m_K_per_kW": 2.5, "conductivity_at_300_K_with_part_of_the_scattering_W_per_m_K": {"the change of mass alone": 237, "the change of the bonds alone": 386}, "other_conductivities_W_per_m_K": {"across c, at 300 K": {"pure": 482, "with_defects": 219}, "along c, at 300 K": {"pure": 396, "with_defects": 203}, "at 200 K": {"pure": 973, "with_defects": 366}, "at 400 K": {"pure": 287, "with_defects": 155}, "at 600 K": {"pure": 165, "with_defects": 104}, "with boundaries that limit free paths to 20 nm, at 300 K": {"pure": 33.0, "with_defects": 26.5}, "with boundaries that limit free paths to 100 nm, at 300 K": {"pure": 98.2, "with_defects": 58.0}, "with boundaries that limit free paths to 1000 nm, at 300 K": {"pure": 251, "with_defects": 106}}, "below_which_half_of_the_heat_is_carried_by_relaxation_times_at_300_K": {"frequency_THz": {"pure": 5.1}, "free_path_nm": {"pure": 820}}, "mean_scattering_rates_of_phonons_at_300_K_per_ns": {"2 THz": {"by_the_defects": 0.22, "by_their_mass_alone": 0.18, "by_their_bonds_alone": 0.0097, "in_the_pure_crystal": 1.8}, "3 THz": {"by_the_defects": 1.6, "by_their_mass_alone": 1.1, "by_their_bonds_alone": 0.051, "in_the_pure_crystal": 6.0}, "4 THz": {"by_the_defects": 9.5, "by_their_mass_alone": 4.8, "by_their_bonds_alone": 0.19, "in_the_pure_crystal": 5.9}, "6 THz": {"by_the_defects": 310, "by_their_mass_alone": 82, "by_their_bonds_alone": 2.1, "in_the_pure_crystal": 20}, "8 THz": {"by_the_defects": 85, "by_their_mass_alone": 120, "by_their_bonds_alone": 24, "in_the_pure_crystal": 30}, "12 THz": {"by_the_defects": 70, "by_their_mass_alone": 55, "by_their_bonds_alone": 31, "in_the_pure_crystal": 91}}}, "lowest_resonance": {"frequency_THz": 6.1}, "the_guest's_neighbours": [{"to": "3 C", "distance_Å": 1.98, "stretching_constant_eV_per_Å2": 9.0}, {"to": "1 C", "distance_Å": 2.0, "stretching_constant_eV_per_Å2": 8.2}], "Si's_neighbours_in_the_pure_crystal": [{"to": "4 C", "distance_Å": 1.88, "stretching_constant_eV_per_Å2": 10.5}], "principal_stiffnesses_against_moving_that_atom_alone_eV_per_Å2": {"Ga": [18.9, 19.6, 19.6], "Si in the pure crystal": [26.4, 27.1, 27.1]}}, "PBEsol": {"mean_conductivity_at_300_K_without_free_carriers_W_per_m_K": {"pure": 415, "1e17 per cm³": 413, "1e18 per cm³": 401, "1e19 per cm³": 333, "1e20 per cm³": 196, "1e21 per cm³": 82.1}, "defects_per_cm3_that_lower_it_by": {"a tenth": 3.7e+18, "half": 8.3e+19}, "with_1e20_defects_per_cm3": {"fall_at_300_K_percent": 53, "added_thermal_resistivity_at_300_K_m_K_per_kW": 2.7, "conductivity_at_300_K_with_part_of_the_scattering_W_per_m_K": {"the change of mass alone": 219, "the change of the bonds alone": 358}, "other_conductivities_W_per_m_K": {"across c, at 300 K": {"pure": 440, "with_defects": 200}, "along c, at 300 K": {"pure": 363, "with_defects": 186}, "at 200 K": {"pure": 888, "with_defects": 334}, "at 400 K": {"pure": 262, "with_defects": 142}, "at 600 K": {"pure": 151, "with_defects": 95.2}, "with boundaries that limit free paths to 20 nm, at 300 K": {"pure": 31.6, "with_defects": 25.4}, "with boundaries that limit free paths to 100 nm, at 300 K": {"pure": 92.0, "with_defects": 55.0}, "with boundaries that limit free paths to 1000 nm, at 300 K": {"pure": 230, "with_defects": 100}}, "below_which_half_of_the_heat_is_carried_by_relaxation_times_at_300_K": {"frequency_THz": {"pure": 4.9}, "free_path_nm": {"pure": 850}}, "mean_scattering_rates_of_phonons_at_300_K_per_ns": {"2 THz": {"by_the_defects": 0.25, "by_their_mass_alone": 0.21, "by_their_bonds_alone": 0.01, "in_the_pure_crystal": 2.2}, "3 THz": {"by_the_defects": 2.0, "by_their_mass_alone": 1.3, "by_their_bonds_alone": 0.056, "in_the_pure_crystal": 6.0}, "4 THz": {"by_the_defects": 13, "by_their_mass_alone": 6.0, "by_their_bonds_alone": 0.22, "in_the_pure_crystal": 5.8}, "6 THz": {"by_the_defects": 290, "by_their_mass_alone": 110, "by_their_bonds_alone": 2.8, "in_the_pure_crystal": 23}, "8 THz": {"by_the_defects": 76, "by_their_mass_alone": 92, "by_their_bonds_alone": 29, "in_the_pure_crystal": 35}, "12 THz": {"by_the_defects": 66, "by_their_mass_alone": 50, "by_their_bonds_alone": 27, "in_the_pure_crystal": 100}}}, "lowest_resonance": {"frequency_THz": 5.8}, "the_guest's_neighbours": [{"to": "3 C", "distance_Å": 1.98, "stretching_constant_eV_per_Å2": 8.6}, {"to": "1 C", "distance_Å": 2.0, "stretching_constant_eV_per_Å2": 7.8}], "Si's_neighbours_in_the_pure_crystal": [{"to": "4 C", "distance_Å": 1.89, "stretching_constant_eV_per_Å2": 10.1}], "principal_stiffnesses_against_moving_that_atom_alone_eV_per_Å2": {"Ga": [17.6, 18.3, 18.3], "Si in the pure crystal": [24.6, 25.3, 25.3]}}}, "agreement": "At 300 K, 1e20 of these defects per cm³ lower the mean conductivity by 51% in r²SCAN, 53% in HSE06 and 53% in PBEsol. So the methods agree closely on the added resistivity, whose largest value is 1.09 times the smallest. Beside that of the Si that it replaces, the guest's mean stiffness is 27% lower in r²SCAN, 28% lower in HSE06 and 28% lower in PBEsol. In every method the change of mass alone scatters more than that of the bonds. The lowest resonance is at 6.1 THz in r²SCAN, 6.1 THz in HSE06 and 5.8 THz in PBEsol.", "structure": {"host": {"cell_in_Å": {"r²SCAN": {"a": 3.076, "c": 10.071}, "HSE06": {"a": 3.069, "c": 10.048}, "PBEsol": {"a": 3.079, "c": 10.08}}, "sites_in_r²SCAN": [["Si", "2a", 0.0, 0.0, 0.0], ["Si", "2b", 0.3333, 0.6667, 0.25], ["C", "2a", 0.0, 0.0, 0.1874], ["C", "2b", 0.3333, 0.6667, 0.4381]], "starting_structure": "a calculated one from the Alexandria database"}, "the_guest's_place_in_r²SCAN_as_fractions_of_the_cell": [0.333, 0.667, 0.251], "nearby_atoms_in_r²SCAN_in_Å_from_the_guest_with_x_along_a_and_y_in_the_plane_of_a_and_b": [["Ga", 0.0, 0.0, 0.0], ["C", 0.0, -1.88, -0.67], ["C", -1.63, 0.94, -0.67], ["C", 1.62, 0.94, -0.67], ["C", 0.0, 0.0, 2.0], ["Si", 0.0, -1.77, 2.53], ["Si", -1.53, 0.88, 2.53], ["Si", -1.55, 2.66, -0.01], ["Si", 1.53, -2.67, -0.01], ["Si", 3.08, 0.01, -0.01], ["Si", 1.55, 0.89, -2.51], ["Si", 1.53, 0.88, 2.53], ["Si", 1.55, 2.66, -0.01], ["Si", -3.08, 0.01, -0.01], ["Si", -1.53, -2.67, -0.01], ["Si", 0.0, -1.79, -2.51], ["Si", -1.55, 0.89, -2.51]]}, "notes": {"on all the methods": ["These values are for this defect alone, spread at random, with no clusters or precipitates. The higher concentrations may be far more than the crystal can dissolve.", "A charged defect comes with free carriers or with other defects that balance its charge, and their own scattering is left out, as is any heat that carriers conduct. For a shallow dopant, the free carriers can scatter more than the dopant does.", "The charge's pull on the ions is included only within the supercell. In 16 tests in r²SCAN, carrying it on to 11 Å by Coulomb's law typically raised the added resistivity by about 10% (from −4 to +21%), so it's probably a little low here, unless other charges screen that pull. The rates at the lowest frequencies typically rose by half, and at most nearly threefold, while some others fell. In 56 more tests it moved the lowest resonance by over 10% in about a tenth, and at most by a factor of two.", "Spin–orbit coupling is left out.", "In r²SCAN, the added resistivity at 1e20 per cm³ changes by 2.5% without the finest mesh of wavevectors, by relaxation times, and by 0.4% if the second neighbours' own force constants come from the strain alone.", "In the small supercell, one k-point leaves a force of up to 0.11 eV/Å in r²SCAN on the structure that was relaxed with several. So the defect feels its periodic images strongly there, and the other methods' differences from r²SCAN are less sure.", "The pure crystal's own force constants and scattering rates were calculated once beforehand, in 392 core-hours, which the runs below leave out.", "VASP prints its BRMIX warning once in a charged cell's first, rough run, since that starts from neutral atoms' density. That one is harmless."]}, "run_times": ["r²SCAN relaxation in VASP, 2 runs (72 to 256 atoms): 388 to 2,375 s each on 32 vCPUs (AMD EPYC, Intel Xeon).", "r²SCAN relaxation in VASP (72 atoms): 238 s on 16 vCPUs (AMD EPYC).", "r²SCAN force constants in VASP (72 atoms): 1,844 s on 16 vCPUs (Intel Xeon).", "the change in the force constants, and the supercell's stability, 4 runs: 2 s each on 4 vCPUs (AMD EPYC).", "r²SCAN force constants in VASP, 3 runs (256 atoms): 2,064 to 2,213 s each on 32 vCPUs (AMD EPYC).", "the T-matrix, and the Boltzmann equation in phono3py, 3 runs: 279 to 407 s each on 16 vCPUs (AMD EPYC, Intel Xeon).", "the scattering's phase shifts, for any resonances, 3 runs: 83 to 89 s each on 16 vCPUs (AMD EPYC, Intel Xeon).", "HSE06 relaxation in VASP (72 atoms): 295 s on 16 vCPUs (AMD EPYC).", "HSE06 force constants in VASP (72 atoms): 1,525 s on 16 vCPUs (AMD EPYC).", "PBEsol relaxation in VASP (72 atoms): 59 s on 16 vCPUs (AMD EPYC).", "PBEsol force constants in VASP (72 atoms): 281 s on 16 vCPUs (AMD EPYC)."]}